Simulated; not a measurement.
{"material": "rutile TiO₂ with 1 Mg for Ti and 1 O vacancy in 12 formula units, in the lowest arrangement found, stress-free", "wanted": "its permittivity, soft modes and gap, as a capacitor's dielectric", "series": ["rutile TiO₂ with n times 1 Mg for Ti and 1 O vacancy, in the lowest arrangement found, stress-free: the share changes", "rutile TiO₂ with 1 M for Ti and 1 O vacancy in 12 formula units, in the lowest arrangement found, stress-free: M changes"], "method": "Plane-wave PAW DFT in VASP 6.6.1 (a patched build, r10), at 0 K and without spin, in a neutral periodic cell, Ti₁₁MgO₂₃. It has a cutoff of 600 eV, mostly the GW potentials, a correction for Pulay stress, and 8 k-points, moved a quarter of a step off Γ. The learned potential PET-MAD relaxed all 8 distinct arrangements of the added and missing atoms. It then searched for distortions from 178 shaken starts, and PBEsol relaxed its lowest 2 minima and went on from the lowest. The arrangements had two searches, of which the second and longer favoured symmetric ones, and replaced the first only if PBEsol put it 3 meV per formula unit lower. Each functional relaxed the atoms and the lattice itself, and went on downhill wherever a vibration at Γ was unstable, alone or with a strain, whose stiffness was taken from the learned potential. So only distortions with this cell's period were tried. Force constants are by central differences: along all 102 directions in PBEsol, and along the soft and polar ones (22 in r²SCAN+rVV10 and 21 in the LDA) in the others, with PBEsol's between the rest. Optical permittivities and Born charges are by perturbation theory, which VASP doesn't have for meta-GGAs. So each permittivity that is labelled r²SCAN+rVV10 has that functional's structure and forces, but PBEsol's optical part and Born charges on that structure. For fields of 1 MV/cm, the atoms are relaxed at fixed strain under the field's forces on their zero-field Born charges, with the symmetry that the field leaves. Gaps are on a finer mesh through Γ. A hybrid's is for the r²SCAN+rVV10 structure, as PBEsol's gap there plus the hybrid's change from it on a coarse mesh. The dielectric-dependent hybrid is PBE0 with its share of exact exchange set to 1 over PBEsol's mean optical permittivity there.", "definitions": "Permittivities are relative and at fixed strain, for one domain with classical ions at 0 K, and have no part from moving walls, hopping defects or carriers. a, b and c are the conventional axes of the ideal rutile structure, as this cell deforms them. Where it shears them, values along a, b and c are along the three perpendicular directions that lie nearest to them. A mean is a third of the trace. A numerical range is for every force constant being 0.1 eV/Å² stiffer or softer, and a permittivity is given as over a value where a direction that carries a dipole is too flat to resolve. The permittivity between two fields is the change in electric displacement over the change in field, each applied to the relaxed cell. An axis's soft mode is the lowest transverse vibration that gives at least a tenth of the ions' permittivity along it, or else the one that gives most. Where several give about a tenth, a slight change in the forces can change which that is. A negative frequency is an imaginary one. A polar distortion is one that allows a polarisation which the ions on their ideal sites wouldn't, and may be only a dopant's off-centring. Shifts are from the nearest ideal sites, less the anions' mean shift. Their polarisation has no part from the electrons, and includes that of the atoms that move around a dopant or vacancy, which isn't ferroelectricity. Space groups hold within 0.012 Å, and coordinations are Hoppe's effective ones. A cell's framework is the bonds of the cations on Ti's sites, up to 1.3 times each one's mean length. The cell counts as its phase while it keeps most of the ideal framework's bonds, gains few others, and keeps roughly its shape, so it may be tilted, distorted, or rebuilt around a dopant.", "known_errors": ["Against measurements, where the first method is judged by marks that were set beforehand. In these checks alone, a cell with any polar distortion counts as having a 1/ε of 0, since none of the measured crystals is ferroelectric.", "1/ε of rutile, anatase, SnO₂ and GeO₂ at room temperature, in r²SCAN+rVV10, PBEsol and the LDA: 7 values are off by a mean 27%, 31% and 21%, or with signs −23%, −31% and −19% (mark 20%). That misses.", "1/ε of rutile, titanates and BaZrO₃ under 50 K, in r²SCAN+rVV10, PBEsol and the LDA: 6 values are off by a mean 32%, 49% and 31%, or with signs −27%, −49% and −2.7% (mark 20%). That misses.", "1/ε between undoped oxides or their axes, in r²SCAN+rVV10, PBEsol and the LDA: 20 changes are off by 23%, 24% and 26% of their mean size (mark 50%); the sign is right in 20, 20 and 20 of 20 (mark 80%). That passes. Scored again afterwards, with each polar cell's own permittivity: 20 changes are off by 24%, 26% and 26% of their mean size; the sign is right in 20, 19 and 20 of 20.", "1/ε with doping or alloying, in rutile, perovskites and MgO, where Al in rutile has only a sign, in r²SCAN+rVV10, PBEsol and the LDA: 7 changes are off by 132%, 122% and 136% of their mean size (mark 50%); the sign is right in 8, 5 and 7 of 10 (mark 80%). That misses. Scored again afterwards, with each polar cell's own permittivity: 7 changes are off by 62%, 72% and 63% of their mean size; the sign is right in 8, 6 and 7 of 10.", "SrTiO₃'s permittivity between ±1 MV/cm at room temperature, from a fit that is probably extrapolated, and which of two directions in rutile a field lowers more, in r²SCAN+rVV10, PBEsol and the LDA: 1 value is off by 39%, 54% and 17%, or with signs 39%, 54% and 17% (mark 30%); the sign is right in 1, 1 and 1 of 1 (mark 100%). That misses.", "Undoped oxides' soft modes at room temperature, in r²SCAN+rVV10, PBEsol and the LDA: 11 values are off by a mean 17%, 27% and 15%, or with signs −14%, −27% and −9% (mark 15%). That misses.", "Undoped oxides' lattice constants at room temperature, in r²SCAN+rVV10, PBEsol and the LDA: 12 values are off by a mean 0.2%, 0.3% and 1.2%, or with signs −0.2%, −0.3% and −1.2% (mark 0.5%). That passes.", "Undoped oxides' optical permittivity, which for the first method is PBEsol's on its structure, in r²SCAN+rVV10, PBEsol and the LDA: 7 values are off by a mean 15%, 16% and 15%, or with signs 15%, 16% and 15% (mark 10%). That misses.", "Undoped oxides' gaps, mostly optical ones, in HSE06, the dielectric-dependent hybrid, r²SCAN+rVV10, PBEsol and the LDA: 18 values are off by a mean 8%, 6%, 29%, 42% and 40%, or with signs −2.6%, 3.0%, −29%, −42% and −40% (mark 10%); 11 changes are off by 38%, 20%, 38%, 48% and 43% of their mean size (mark 50%); the sign is right in 10, 11, 10, 9 and 10 of 11 (mark 80%). That passes.", "Undoped rutile TiO₂ is much too soft here. Its permittivity in r²SCAN+rVV10 is about 270 along a and 440 along c, against a measured 90 and 167 at room temperature, and 115 and 251 at 4 K (Samara and Peercy). So it probably turns polar too readily with strain or dopants. In PBEsol even the stress-free crystal distorts, by its vibration at (½, ½, ¼), which the real one doesn't.", "A ferroelectric cell's permittivity is that of one frozen domain. So a dopant or strain that makes it more polar can lower it here, and yet raise it at room temperature, by bringing the Curie point nearer. No such permittivity has a check against measurements.", "A finer k-mesh moved a soft mode's force constant by up to 0.1 eV/Å² in rutile, anatase and SrTiO₃, which is about 3% of a permittivity of 100, and 30% of one of 1,000. Equivalent axes can differ by as much. Four cases were repeated whole on finer meshes, which moved their gaps by under 1%.", "In the first 63 repeats in Quantum ESPRESSO, with other potentials, PBEsol's 1/ε differed by a median 3%. Soft crystals differed more: KTaO₃'s permittivity was about 330 here and 2,500 there, and BaO's 109 and 75.", "A doped cell is one arrangement, and not an average over them. So the arrangement, and the cell's shape, can decide the sign of a change, and of a trend with the share.", "The learned potential slightly favours polar forms. Of the first 135 cells that were searched again from another seed, two ended lower, by 1 and 4 meV per formula unit. "], "doubts": ["Some of these results are doubtful; see the notes after them."], "static_permittivity_along_a_b_c": {"r²SCAN+rVV10": [108, 108, 327], "PBEsol": [118, 118, 313], "LDA": [103, 103, 258]}, "mean_static_permittivity": {"r²SCAN+rVV10": 181, "PBEsol": 183, "LDA": 154}, "principal_static_permittivities": {"r²SCAN+rVV10": [102, 111, 331], "PBEsol": [116, 121, 313], "LDA": [92.4, 112, 259]}, "optical_permittivity_along_a_b_c": {"PBEsol on the r²SCAN+rVV10 structure": [6.47, 6.47, 7.57], "PBEsol": [6.4, 6.4, 7.46], "LDA": [6.53, 6.53, 7.62]}, "along c (the most polarisable axis in PBEsol)": {"static_permittivity's_numerical_range": {"r²SCAN+rVV10": [277, 417], "PBEsol": [257, 442], "LDA": [227, 309]}, "permittivity_between_fields_of_±1_MV_per_cm": {"r²SCAN+rVV10": 216, "PBEsol": 273, "LDA": 196}, "polarisation_gained_in_each_field_uC_per_cm2": {"r²SCAN+rVV10": [21.94, 16.12], "PBEsol": [34.9, 13.33], "LDA": [21.25, 13.31]}, "energy_stored_in_each_field_J_per_cm3": {"r²SCAN+rVV10": [9.46, 6.36], "PBEsol": [13.38, 5.32], "LDA": [9.25, 5.59]}}, "soft_mode_along_a_b_c_per_cm": {"r²SCAN+rVV10": [80, 80, 42], "PBEsol": [86, 86, 36], "LDA": [80, 80, 42]}, "its_share_of_the_ions'_permittivity": {"r²SCAN+rVV10": [0.12, 0.12, 0.35], "PBEsol": [0.1, 0.1, 0.41], "LDA": [0.15, 0.15, 0.26]}, "the_cell's_lowest_and_highest_optical_vibration_per_cm": {"PBEsol": [36, 858]}, "gap_eV": {"r²SCAN+rVV10": 2.38, "PBEsol": 2.07, "LDA": 2.01, "HSE06": 3.58, "dielectric-dependent hybrid": 3.35}, "dielectric-dependent_hybrid's_share_of_exact_exchange": 0.146, "space_group": {"r²SCAN+rVV10": "Pm, whose arrangement is itself polar", "PBEsol": "Pm, whose arrangement is itself polar", "LDA": "Pm, whose arrangement is itself polar"}, "a_b_c_A": {"r²SCAN+rVV10": [4.594, 4.594, 2.967], "PBEsol": [4.604, 4.604, 2.96], "LDA": [4.56, 4.56, 2.937]}, "angles_deg": {"r²SCAN+rVV10": [90.0, 90.0, 89.0], "PBEsol": [90.0, 90.0, 88.9], "LDA": [90.0, 90.0, 89.0]}, "volume_per_formula_unit_A3": {"r²SCAN+rVV10": 31.31, "PBEsol": 31.36, "LDA": 30.53}, "mean_polar_shift_of_Ti_along_a_b_c_A": {"r²SCAN+rVV10": [0.002, 0.002, -0.061], "PBEsol": [0.0, 0.0, -0.088], "LDA": [0.004, 0.004, -0.065]}, "polarisation_of_the_ions'_shifts_by_formal_charges_uC_per_cm2": {"r²SCAN+rVV10": 10.7, "PBEsol": 15.7, "LDA": 11.8}, "what_explains_them_in_r²SCAN+rVV10": {"by_element": {"Ti": {"mean_bond_A": 1.939, "shortest_bond_A": 1.746, "coordination": 5.6, "largest_shift_A": 0.38, "mean_PBEsol_born_charge_along_a_b_c_e": [5.75, 5.75, 6.92]}, "Mg": {"mean_bond_A": 1.981, "shortest_bond_A": 1.944, "coordination": 5.0, "largest_shift_A": 0.12, "mean_PBEsol_born_charge_along_a_b_c_e": [2.36, 2.36, 2.41]}, "O": {"largest_shift_A": 0.17, "mean_PBEsol_born_charge_along_a_b_c_e": [-2.85, -2.85, -3.41]}}, "framework's_bonds": {"ideal": 69, "lost": 0, "new": 0}, "cations_on_the_sites_beside_each_anion_vacancy": ["Mg Ti Ti"], "valence_edge": {"over_the_mean_potential_at_the_oxygen_cores_eV": 122.68, "elements'_shares": {"O": 0.97}}, "conduction_edge": {"over_the_mean_potential_at_the_oxygen_cores_eV": 125.06, "elements'_shares": {"Ti": 0.95, "O": 0.05}}}, "changes": {"from": "rutile TiO₂, stress-free", "1000 over the mean static permittivity": {"r²SCAN+rVV10": 2.4, "PBEsol": 3.4, "LDA": 2.4, "methods_agree_on_the_sign": "yes"}, "the permittivity between fields of ±1 MV/cm along the most polarisable axis": {"r²SCAN+rVV10": -88.0, "PBEsol": -142.0, "LDA": -76.0, "methods_agree_on_the_sign": "yes"}, "the gap, in eV": {"r²SCAN+rVV10": 0.17, "PBEsol": 0.2, "LDA": 0.17, "HSE06": 0.18, "dielectric-dependent hybrid": 0.35, "methods_agree_on_the_sign": "yes"}}, "r²SCAN+rVV10_structure": {"cell_A": [[4.633, 4.633, 0.001], [4.555, -4.554, 0.0], [-0.001, -0.001, -8.902]], "fractional_positions": {"Ti": "0.0186 0.5000 0.8334; 0.9962 0.5000 0.4996; 0.9924 0.5000 0.1676; 0.4928 0.0000 0.8507; 0.9732 0.0000 0.6659; 0.4725 0.0000 0.5282; 0.0576 0.0000 0.3328; 0.9892 0.0000 0.9989; 0.5121 0.5000 0.6709; 0.4931 0.5000 0.3310; 0.5092 0.5000 0.0091", "Mg": "0.4884 0.0000 0.1551", "O": "0.9931 0.1962 0.8283; 0.9931 0.8038 0.8283; 0.1970 0.5000 0.6624; 0.9922 0.1916 0.4920; 0.9922 0.8084 0.4920; 0.1976 0.5000 0.3328; 0.9961 0.1917 0.1716; 0.9961 0.8083 0.1716; 0.1972 0.5000 0.9998; 0.5019 0.3047 0.8306; 0.2905 0.0000 0.6715; 0.6884 0.0000 0.6666; 0.5075 0.2979 0.4981; 0.3285 0.0000 0.3391; 0.5079 0.3076 0.1679; 0.2880 0.0000 0.9878; 0.6988 0.0000 0.9920; 0.5019 0.6953 0.8306; 0.5075 0.7021 0.4981; 0.5079 0.6924 0.1679; 0.8077 0.5000 0.6634; 0.8087 0.5000 0.3322; 0.8099 0.5000 0.9992"}}, "notes_on_the_results": {"doubts": ["In r²SCAN+rVV10 and PBEsol a vibration that carries a dipole is so soft that the static permittivity along c (the most polarisable axis in PBEsol) is uncertain by more than 20%.", "In PBEsol a field of 1 MV/cm seems to switch the cell to another polarisation or form, which may even lie slightly lower, so the permittivity between the fields includes that jump, and may not be reversible.", "In r²SCAN+rVV10, PBEsol and the LDA the cell is polar, so its permittivity may be a frozen ferroelectric's, and far from that at room temperature."]}, "run_times": ["a search with the learned potential PET-MAD, 3 runs (35 atoms): 134 to 274 s each on 16 vCPUs (AMD EPYC, Intel Xeon).", "a search with the learned potential PET-MAD, 3 runs (35 atoms): 310 to 666 s each on 32 vCPUs (AMD EPYC).", "PBEsol relaxation in VASP, 17 runs (35 atoms): 306 to 1,282 s each on 32 vCPUs (AMD EPYC, Intel Xeon).", "PBEsol forces on displaced atoms in VASP, 23 runs (35 atoms): 1,086 to 5,025 s each on 32 vCPUs (AMD EPYC, Intel Xeon).", "r²SCAN+rVV10 relaxation in VASP, 4 runs (35 atoms): 795 to 1,337 s each on 32 vCPUs (AMD EPYC, Intel Xeon).", "PBEsol permittivity and Born charges by perturbation theory in VASP, 3 runs (35 atoms): 1,348 to 2,420 s each on 32 vCPUs (AMD EPYC, Intel Xeon).", "r²SCAN+rVV10 forces on displaced atoms in VASP, 16 runs (35 atoms): 687 to 2,096 s each on 32 vCPUs (AMD EPYC, Intel Xeon).", "r²SCAN+rVV10 relaxation under constant forces in VASP, 6 runs (35 atoms): 748 to 1,490 s each on 32 vCPUs (AMD EPYC).", "r²SCAN+rVV10 levels on a fine mesh in VASP (35 atoms): 369 s on 32 vCPUs (Intel Xeon).", "PBEsol relaxation under constant forces in VASP, 2 runs (35 atoms): 971 to 990 s each on 32 vCPUs (AMD EPYC).", "PBEsol levels on a fine mesh in VASP, 4 runs (35 atoms): 266 to 439 s each on 32 vCPUs (AMD EPYC).", "LDA relaxation in VASP, 3 runs (35 atoms): 479 to 741 s each on 32 vCPUs (AMD EPYC).", "LDA forces on displaced atoms in VASP, 7 runs (35 atoms): 463 to 2,138 s each on 32 vCPUs (AMD EPYC).", "LDA permittivity and Born charges by perturbation theory in VASP (35 atoms): 737 s on 32 vCPUs (AMD EPYC).", "LDA relaxation under constant forces in VASP, 2 runs (35 atoms): 573 to 745 s each on 32 vCPUs (AMD EPYC, Intel Xeon).", "LDA levels on a fine mesh in VASP (35 atoms): 208 s on 32 vCPUs (Intel Xeon).", "HSE06 single point in VASP, 3 runs (35 atoms): 778 to 1,610 s each on 32 vCPUs (AMD EPYC, Intel Xeon).", "dielectric-dependent hybrid single point in VASP (35 atoms): 1,210 s on 32 vCPUs (AMD EPYC).", "forces on displaced atoms in VASP, with no result as it passed its time limit: 9,004 s on 32 vCPUs (Intel Xeon)."]}